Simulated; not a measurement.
{"formula": "NbRhIn", "space_group": "Immm", "property": "Bader charges", "method": {"name": "r²SCAN, with Bader's analysis of the density", "program": "our DFT code", "known_error": "In our tests on over 100 crystals, our DFT code's and VASP's mean charges of an element differed by 0.01 e in the median, and by about 0.3 e at most, in perchlorates, where our DFT code's match a calculation with all the electrons."}, "notes": ["A Bader charge is not an oxidation state: in a salt it's usually smaller, and in an alloy it also counts how the atoms share the space.", "Our own script averages the atoms' charges, and gives any maximum of the density on a bond between two like atoms of a non-metal or metalloid to those atoms.", "Electrons between the atoms, as in an electride, count as an atom's unless the density has a maximum there."], "values": {"mean_charges_e": {"Nb": 0.83, "Rh": -0.96, "In": 0.13}, "mean_basin_volumes_Å3": {"Nb": 15.5, "Rh": 18.8, "In": 17.2}}, "structure": {"cell": {"a": 4.493, "b": 5.397, "c": 8.482}, "sites": [["Nb", "4g", 0, 0.2624, 0], ["Rh", "4i", 0, 0, 0.3425], ["In", "4j", 0.5, 0, 0.1736]], "relaxed_in": "r²SCAN", "starting_structure": "a calculated one from the Alexandria database"}, "ground_state": {"method": "r²SCAN", "program": "our DFT code", "energy_above_hull_meV_per_atom": 58, "magnetic_order": "none"}, "run_times": {"this_property": ["Our DFT code, r²SCAN single point with Bader charges (6 atoms, 864 k-points): 32 s on 4 vCPUs (AMD EPYC)."]}}